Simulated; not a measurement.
{"formula": "Nd2CuO4", "space_group": "I4/mmm", "property": "relaxed structure and ground state", "method": {"name": "r²SCAN", "program": "our DFT code", "in_general": "The crystal is relaxed with density functional theory in our DFT code, a plane-wave PAW code, using r²SCAN, a meta-GGA functional, with spin. DFT starts from a learned potential's guess (PET-MAD or PET-OMat) where that lies near the starting structure, and from the starting structure too where the guess goes far. A few collinear magnetic orders are tried wherever a moment survives, and the relaxation keeps the starting symmetry unless such an order lowers it. All this is at 0 K, for perfectly ordered crystals, without zero-point energy, spin–orbit coupling, a Hubbard U or long-range dispersion forces.", "caveats": ["Holding 4f in the core leaves false steps in formation energy. Beyond La's own error against measurement, our sesquioxides in plain r²SCAN are bound too weakly by 0.4 eV for each Pr, 0.25 for Nd and 0.1 for Sm, and too strongly by up to 0.1 for Tb to Er and 0.2 for Tm.", "The steps are smaller in alloys. The energy above competing phases mostly cancels these steps. A frozen 4f shell overstates the lanthanides' contraction. In our r²SCAN tests against measured cells, insulators' volumes were typically 2% too large with Pr or Nd and 1 to 2% too small with Dy to Tm, against 0.5% too large with Y, La or Lu.", "Our PAW files hold the 4f electrons of Nd in the core, as those of a trivalent ion, so its 4f moments and levels are left out unless a method treats that shell by name."]}, "notes": ["Nd is calculated as trivalent, with its 4f electrons held in the core, so their moment and levels are left out. Its PAW file is pslibrary's, regenerated by Quantum ESPRESSO 7.5's atomic code with an added f projector that was set by agreement with VASP.", "Holding 4f in the core leaves false steps in formation energy. Beyond La's own error against measurement, our sesquioxides in plain r²SCAN are bound too weakly by 0.4 eV for each Pr, 0.25 for Nd and 0.1 for Sm, and too strongly by up to 0.1 for Tb to Er and 0.2 for Tm. Gd's and Lu's, with 4f in the valence, are 0.15 and 0.2 too weak on that scale. The steps are smaller in alloys. The energy above competing phases mostly cancels these steps. A frozen 4f shell overstates the lanthanides' contraction. In our r²SCAN tests against measured cells, insulators' volumes were typically 2% too large with Pr or Nd and 1 to 2% too small with Dy to Tm, against 0.5% too large with Y, La or Lu."], "values": {"volume_Å3_per_atom": 13.67, "density_g_per_cm3": 7.22, "formation_energy_eV_per_atom": -2.826, "band_gap_eV": 0.26, "least_direct_gap_eV": 0.82, "magnetic_order_without_4f_moments": "antiferromagnetic", "net_spin_moment_without_4f_moments_μB_per_formula_unit": 0.0, "largest_atomic_spin_moment_without_4f_moments_μB": 0.48}, "structure": {"cell": {"a": 3.949, "c": 12.269}, "sites": [["Nd", "4e", 0, 0, 0.3511], ["Cu", "2a", 0, 0, 0], ["O", "4c", 0, 0.5, 0], ["O", "4d", 0, 0.5, 0.25]], "relaxed_in": "r²SCAN", "starting_structure": "a measured one from the Crystallography Open Database", "before_relaxation": {"space_group": "I4/mmm", "cell": {"a": 3.949, "c": 12.187}, "sites": [["Nd", "4e", 0, 0, 0.3511], ["Cu", "2a", 0, 0, 0], ["O", "4c", 0, 0.5, 0], ["O", "4d", 0, 0.5, 0.25]]}}, "measured": ["Measured at 293 K: a = 3.949 Å and c = 12.187 Å (Makarova et al., Acta Crystallographica B, 1996; COD 2101454). The relaxed volume is 0.7% larger. In the measured cell, the relaxed fractional coordinates put every atom within 0.01 Å of its measured place."], "notes_on_the_results": {"notes": ["Relaxed Nd₂CuO₄: space group I4/mmm, 7 atoms in the primitive cell, 13.67 Å³ per atom, 7.22 g/cm³", "Neighbours: Nd has 8 O (4 at 2.33 and 4 at 2.69 Å) [NdO₈ cube]. Cu has 4 O at 1.97 Å [CuO₄ square]. O1 has 2 Cu at 1.97 Å (180° apart) and 4 Nd at 2.69 Å. O2 has 4 Nd at 2.33 Å. The shortest Nd–Cu distance is 3.34 Å, Nd–Nd 3.65 Å and Cu–Cu 3.95 Å.", "Formation energy: −2.826 eV per atom, from double hcp Nd (space group P6_3/mmc), fcc Cu (space group Fm-3m) and O₂ molecules.", "Magnetism: antiferromagnetic, with no net moment. Spins are opposed in all of the Cu–Cu pairs at 3.95 Å and in none at 5.58 Å. The spins form alternating (110) layers, 2.8 Å apart. The pairs that O bridges at over 140° are Cu–O–Cu at 3.95 Å (180°), all opposed. The moments within atomic spheres, whose radii are about 0.4 of each atom's shortest bond and so grow with it, are Cu ±0.48 μB. Nd's 4f moment is left out, since its 4f electrons are held in the core.", "This is the lowest state found from seven collinear starts. On the structure relaxed from parallel spins, rougher runs with fewer k-points give the states these energies in meV per Cu, by the share of Cu–Cu pairs that are opposed: this order (all at 3.95 Å and half at 6.75 Å), −67; none at 3.95 Å and all at 6.75 Å (0.2 μB on Cu), −14.9; no moments, 0. With each relaxed and with the full k-points, this state lies 44 meV per Cu below the state without moments. In the list, the states at −14.9 and 0 are metals.", "Band gap (r²SCAN): 0.26 eV, indirect. The least direct gap is 0.82 eV. That is in the zone of the magnetic cell, which is twice as large as the crystal's primitive cell and folds its bands."]}, "run_times": {"this_calculation": ["Our DFT code, r²SCAN single point, 10 runs: from 5 s (7 atoms, 100 k-points, spin-polarised) to 50 s (14 atoms, 128 k-points, spin-polarised, light settings) on 4 vCPUs, summing to 3.2 min.", "Our DFT code, r²SCAN single point, 3 runs (14 atoms, spin-polarised): from 27 s (144 k-points, light settings) to 83 s (200 k-points) on 16 vCPUs (Intel Xeon), summing to 2.6 min.", "Our DFT code, r²SCAN relaxation, 7 runs (spin-polarised): from 17 s (7 atoms, 400 k-points, 5 steps) to 5.1 min (7 atoms, 400 k-points, 7 steps) on 16 vCPUs, summing to 13 min.", "Our DFT code, r²SCAN relaxation, with its SCF unconverged (7 atoms, 400 k-points, spin-polarised): 66 s on 16 vCPUs (Intel Xeon).", "Our DFT code, r²SCAN single point with band energies, 3 runs (14 atoms, 200 k-points, spin-polarised): from 19 s (bands at 128 k-points) to 29 s (bands at 54 k-points) on 16 vCPUs, summing to 74 s.", "Together these used 5.1 vCPU-hours."]}}